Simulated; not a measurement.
{"formula": "Ti5CoGa4", "space_group": "P4/mmm", "property": "a calculation that gave no result", "of": {"calculation": "the spins' linear response", "settings": {"transition": "Néel", "functional": "r2SCAN"}}, "method": {"name": "the spins' linear response, for the crystal as relaxed in r²SCAN", "program": "dft"}, "notes": ["The remaining notes are on the crystal's structure and ground state.", "r²SCAN puts the magnetic metals Cr, Fe and Co too low in energy beside many of their compounds, so one that has been made can seem unstable, most of all where that element is among its competing phases.", "r²SCAN can give a metal moments that are too large, or that the real one lacks, and can choose the wrong order."], "caution": "The crystal's structure or ground state is in some doubt; see the notes after the results.", "structure": {"cell": {"a": 2.819, "c": 18.915}, "sites": [["Ti", "1a", 0, 0, 0], ["Ti", "2g", 0, 0, 0.2077], ["Ti", "2g", 0, 0, 0.415], ["Co", "1d", 0.5, 0.5, 0.5], ["Ga", "2h", 0.5, 0.5, 0.1038], ["Ga", "2h", 0.5, 0.5, 0.3105]], "relaxed_in": "r²SCAN", "starting_structure": "a calculated one from the Alexandria database"}, "ground_state": {"method": "r²SCAN", "program": "dft", "energy_above_hull_meV_per_atom": 49, "magnetic_order": "antiferromagnetic", "kind_of_order_is_decided_in_this_method": false}, "notes_on_the_results": {"notes": ["The calculation in r²SCAN gave no ordering temperature. The response couldn't be completed, as happens where a moment dies on the finer mesh or the state is unstable, so there are no values.", "The remaining notes are on the crystal's structure and ground state.", "The magnetic order is undecided, since the lowest states are too close to rank with confidence."]}, "run_times": {"this_calculation": ["r²SCAN single point (20 atoms, 98 k-points, spin-polarised, light settings): 26 s on 4 vCPUs (AMD EPYC).", "r²SCAN single point with exchange couplings, stopped by an error (20 atoms, 324 k-points, spin-polarised): 17 min on 16 vCPUs (AMD EPYC).", "Together these used 4.7 vCPU-hours."]}}